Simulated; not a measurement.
{"formula": "CoMn2O6", "space_group": "Cmce", "property": "magnetic ground state among collinear orders", "method": {"name": "r²SCAN+U+rVV10 (U = 2.3 eV on Co and 1.7 eV on Mn)", "program": "dft", "known_error": "On oxides and halides with a U in our tests, it told rightly whether a magnet has a net moment or is an antiferromagnet in 158 of 184, missed measured ordered moments by 0.3 μB on average, and gave an order to 10 of 11 that really have none. Its competing phases and elements may have used any of our builds. Put on one zero, their energies agreed within 0.13 meV per atom in nine of ten, but about one magnetic run in fifty ended in another state."}, "notes": ["The moments are spins alone, and a site's is that within a sphere whose radius is about 0.4 of its atom's shortest bond.", "A label such as O1 counts that element's sites, in the structure's order.", "In our tests on oxides, the gap in r²SCAN with a U missed measured ones by 0.5 eV on average, and was about as often too wide as too narrow."], "caution": "Some of these results are doubtful; see the notes after them.", "values": {"magnetic_order": "ferromagnetic", "kind_of_order_is_decided_in_this_method": true, "net_moment_μB_per_formula_unit": 7.0, "magnetisation_T": 0.87, "site_moments_μB": {"Co": 1.17, "Mn": 2.68, "O1": -0.06, "O2": -0.07}, "list_of_orders": [{"order": "parallel spins", "energy_meV_per_magnetic_atom": 0}, {"order": "spins opposed in none of the Co–Mn pairs at 2.84 Å, half at 4.69 Å and half of the Mn–Mn pairs at 4.69 Å", "energy_meV_per_magnetic_atom": 0.6}, {"order": "spins opposed in none of the Co–Mn pairs at 2.84 Å, all at 4.69 Å and all of the Mn–Mn pairs at 4.69 Å", "energy_meV_per_magnetic_atom": 1.2}, {"order": "spins opposed in all of the Co–Mn pairs at 2.84 Å, half at 4.69 Å and half of the Mn–Mn pairs at 4.69 Å (0.9 μB on Co)", "energy_meV_per_magnetic_atom": 6.4}]}, "structure": {"cell": {"a": 8.548, "b": 4.914, "c": 8.943}, "sites": [["Co", "4a", 0, 0, 0], ["Mn", "8d", 0.3334, 0, 0], ["O", "8f", 0, 0.1693, 0.3946], ["O", "16g", 0.1655, 0.1649, 0.1057]], "relaxed_in": "r²SCAN+U+rVV10 (U = 2.3 eV on Co and 1.7 eV on Mn)", "starting_structure": "a calculated one from the Alexandria database"}, "ground_state": {"method": "r²SCAN+U+rVV10", "program": "dft", "energy_above_hull_meV_per_atom": 126}, "notes_on_the_results": {"notes": ["By their coarse meshes of k-points, the list's energies can be several meV off.", "In a separate calculation of its elastic constants at 0 K, a strain lowered the structure's energy, so it came out mechanically unstable. These values are for it undistorted.", "Another structure of this formula, one from the Materials Project in space group C2/m, lies 5 meV per atom below the crystal.", "This is the lowest state found from 36 collinear starts. The list's distances and energies, per Co or Mn atom, are from rougher runs with fewer k-points, on the structure relaxed from parallel spins. With the two compared states relaxed and with the full k-points, the best other state of short period (spins opposed in none of the Co–Mn pairs at 2.84 Å, all at 4.69 Å and all of Mn–Mn at 4.69 Å) lies 1.2 meV per Co or Mn atom higher. An order that turns over less often, as with two layers up and two down, or unevenly, as with one spin in four, lies closer to parallel spins, at +0.6 meV per Co or Mn atom with the full k-points, but isn't counted as the best other state. The list leaves out further states, from +3.1 up.", "The electrons with a U may settle in several states, and this is the lowest that a search found in this cell. A run that starts from free atoms' orbitals, with high parallel spins, ends instead in a metal. That lies 132 meV per atom above the lowest state that a search of the orbitals finds, with both on a starting guess that a learned potential had relaxed and DFT hadn't."]}}